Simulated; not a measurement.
{"formula": "Ce8Sb2S15", "space_group": "I4_1cd", "property": "formation and cohesive energy", "units": {"formation energy": "eV per atom"}, "notes": ["These energies are for 0 K, without zero-point motion, and without spin–orbit coupling unless their method names it.", "The starting structure is a measured one from the Crystallography Open Database, with 100 atoms in the primitive cell.", "Each ground state has the lowest of a few collinear magnetic orders, which needn't be the real crystal's.", "A method without structure_from relaxed the crystal itself. Its time sums all of its runs on this crystal, with any search of magnetic orders. A method with structure_from starts from that ground state, whose runs its time leaves out, and so does one with relaxed_again_from, which then relaxes the crystal by its own method. Runs on elements and free atoms, which many crystals share, are mostly left out too. Machines differ, so like runs' times can differ severalfold. K-points are counted before symmetry."], "calculated": {"the local density approximation": [{"method": "LDA", "program": "our DFT code", "notes": ["The ground state's runs didn't search the filling of the open d or f shell, so a state of lower energy, perhaps with a gap, may have been missed.", "Its PAW files were made for PBE, and in tests two programs' LDA formation energies typically differed by 0.01 eV per atom, and by 0.02 in oxides."], "values": {"formation energy": -1.667}, "magnetic_order": "ferromagnetic, undecided", "vCPU_hours": 1488, "longest_run": "Our DFT code, LDA single point with band energies (100 atoms, 75 k-points, bands at 37 k-points, spin-polarised): 6.5 h on 16 vCPUs (Intel Xeon)"}], "GGAs": [{"method": "PBEsol", "program": "our DFT code", "notes": ["The ground state's runs didn't search the filling of the open d or f shell, so a state of lower energy, perhaps with a gap, may have been missed."], "values": {"formation energy": -1.657}, "magnetic_order": "ferromagnetic, undecided", "vCPU_hours": 1769, "longest_run": "Our DFT code, PBEsol single point with band energies (100 atoms, 75 k-points, bands at 37 k-points, spin-polarised): 6.3 h on 16 vCPUs (Intel Xeon)"}]}, "without_a_value": [{"methods": ["r²SCAN in our DFT code"], "why": "It gave no result. The electrons settled in another state when the bands were calculated."}, {"methods": ["HSE06 in our DFT code", "HSE06+D3 in our DFT code", "HSEsol in our DFT code", "PBE0 in our DFT code", "B3LYP in our DFT code", "r²SCANh in our DFT code", "r²SCAN0 in our DFT code"], "why": "It gave no result. The electrons did not reach self-consistency."}, {"methods": ["RPBE in our DFT code", "revPBE in our DFT code", "BLYP in our DFT code", "revPBE+D3 in our DFT code", "r²SCAN+rVV10 in our DFT code", "r²SCAN+D3 in our DFT code", "r²SCAN+D4 in our DFT code", "AM05 in VASP", "BEEF-vdW in VASP", "vdW-DF2 in VASP", "rev-vdW-DF2 in VASP", "optB86b-vdW in VASP", "optB88-vdW in VASP", "vdW-DF-cx in VASP", "vdW-DF3-opt2 in VASP", "rVV10 in VASP", "LAK in VASP", "PBEsol in VASP", "r²SCAN in VASP", "PBE in VASP", "PBE in our DFT code", "PBE+D3 in our DFT code", "SCAN in VASP", "revTPSS in VASP", "MS2 in VASP", "r²SCAN-L in VASP", "OFR2 in VASP"], "why": "It gave no result. It was stopped before it finished."}, {"methods": ["r²SCAN in ABINIT"], "why": "Our set-up doesn't run it."}]}